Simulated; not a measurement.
{"formula": "SrCa4P8", "space_group": "C2/m", "property": "point defect", "of": {"defect": "N on P's site", "site": ["P", "8j", 0.2221, 0.3453, 0.7332]}, "method": {"name": "HSE06 supercell at one k-point, with the atoms held where r²SCAN left them after a search in PBEsol, and corrected for its size", "program": "VASP 6.6.1, with our DFT code for the band gap and the permittivities, and pydefect 0.10.1 for the correction"}, "notes": ["An electron that might trap itself beside it wasn't sought. Only the nearest neighbours are listed, so longer bonds may be left out.", "The remaining notes are on the crystal's structure and ground state.", "The gap in r²SCAN is typically 20 to 30% too narrow, by our tests."], "structure": {"cell": {"a": 6.993, "b": 11.929, "c": 7.545, "beta": 107.18}, "sites": [["Sr", "2a", 0, 0, 0], ["Ca", "4g", 0, 0.3262, 0], ["Ca", "4h", 0, 0.1645, 0.5], ["P", "4i", 0.2805, 0, 0.7425], ["P", "4i", 0.4486, 0, 0.3386], ["P", "8j", 0.2221, 0.3453, 0.7332]], "relaxed_in": "r²SCAN", "starting_structure": "a calculated one, made by putting other elements into a structure from the Materials Project or the Crystallography Open Database and relaxing it with the learned potential PET-OMat"}, "values": {"host_band_gap_eV": 1.87, "stable_charges": [0], "transition_levels": []}, "ground_state": {"method": "r²SCAN", "program": "our DFT code", "energy_above_hull_meV_per_atom": 7, "magnetic_order": "none"}, "notes_on_the_results": {"notes": ["Charges from +2 to −2 were calculated, in a supercell of 52 atoms whose images lie 11.0 Å apart. There, at one mean-value k-point, away from Γ, VASP relaxed 17 defect structures with PBEsol, and then, with r²SCAN, the best at each charge that the defect held. A relaxation stops, often at its first step in the second functional, once it is predicted to gain under 4 meV more in the first or 8 meV in the second, and that gain is counted. One that runs out of steps may have up to 50 meV left. The size correction (after Kumagai and Oba) uses a static permittivity of 14.0 to 15.9 by axis. Of three sites it is on the one that is lowest at a charge of 0, by 0.08 and 2.61 eV in PBEsol. Its other charges were started only there, and on another site its levels may differ.", "VASP then ran HSE06 on two of the defect's structures and on the perfect cell, with the atoms held. Those are the states that were stable in r²SCAN or might become so, and the hybrid hasn't tested any other charge. The valence-band top is the perfect cell's highest level, moved by r²SCAN's step from its k-point to the true top, and the gap of 1.9 eV is HSE06's by our DFT code.", "The defect is neutral at every Fermi level, with no level found in the gap. No positive state was found to be stable in the gap (though the crossing (+1/0) lies only 0.14 eV inside the valence band). No negative state was found to be stable in the gap.", "Counting from the valence-band top, the study from r²SCAN's energies, in the same gap, has no level in the gap.", "At a charge of 0, it has 1 P at 1.62 Å, where P had 1 P at 2.18 Å, and lies 0.5 Å off the site."], "on_the_method": {"known_error": "This sort of defect wasn't checked systematically, but donors' levels deeper than 0.1 eV were 0.3 eV from measured ones on average, and anion vacancies' 0.5 eV."}}, "run_times": {"this_property": ["Our DFT code, r²SCAN single point (13 atoms, 32 k-points): 6 s on 4 vCPUs (AMD EPYC).", "Our DFT code, HSE06 single point with band energies (13 atoms, 63 k-points, bands at 6 k-points): 4.2 min on 16 vCPUs (AMD EPYC).", "Our DFT code, r²SCAN single point with band energies (13 atoms, 63 k-points, bands at 4 k-points): 9 s on 4 vCPUs (AMD EPYC).", "Our DFT code, r²SCAN DFPT Γ-point phonons, permittivity and Born charges with their ground state (13 atoms, 84 k-points, further k-points of its own for the field's response): 66 s on 16 vCPUs (AMD EPYC).", "pydefect, finite-size charge corrections, 28 runs: 2 to 6 s each on 4 vCPUs, summing to 88 s.", "Its runs, timed or not, include those on the perfect crystal, and the semilocal search for the defect's structures."]}}